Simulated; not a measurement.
{"formula": "BaTiO3", "space_group": "Amm2", "property": "point defect", "of": {"defect": "interstitial H"}, "method": {"name": "HSE06 supercell at one k-point, with the atoms relaxed from where r²SCAN left them after a search in PBEsol, and corrected for its size, with r²SCAN's changes of energy in a larger supercell of 130 atoms", "program": "VASP 6.6.1, with our DFT code for the band gap and the permittivities, and pydefect 0.10.1 for the correction", "known_error": "This sort of defect wasn't checked systematically, but donors' levels deeper than 0.1 eV were 0.3 eV from measured ones on average, and anion vacancies' 0.5 eV; those tests had no larger supercell and no relaxation in the hybrid."}, "notes": ["Charges from +1 to −1 were calculated, in a supercell of 60 atoms whose images lie 9.8 Å apart. There, at one mean-value k-point, away from Γ, VASP relaxed 16 defect structures with PBEsol, and then, with r²SCAN, the best at each charge that the defect held. A relaxation stops, often at its first step in the second functional, once it is predicted to gain under 4 meV more in the first or 8 meV in the second, and that gain is counted. One that runs out of steps may have up to 50 meV left. The size correction (after Kumagai and Oba) uses a static permittivity taken as 22 to over 200 by axis. In our DFT code's perturbation theory with r²SCAN a polar vibration is imaginary, at 74i cm⁻¹, so the crystal has no static permittivity of its own, and that vibration is taken as real and very soft.", "Only its likeliest places were calculated, so a lower one may have been missed. Only the nearest neighbours are listed, so longer bonds may be left out.", "In such a compound of Ti, HSE06's gap may be too wide as well as too narrow, and the levels' depths err with it.", "The remaining notes are on the crystal's structure and ground state.", "The gap in r²SCAN is typically 20 to 30% too narrow, by our tests."], "caution": "Some of these results are doubtful; see the notes after them.", "values": {"host_band_gap_eV": 3.92, "stable_charges": [1, 0], "further_charges_may_be_stable": true, "transition_levels": [{"charges": "+1/0", "above_valence_band_eV": 3.33, "below_conduction_band_eV": 0.59}], "capture_of_a_carrier": {"charge_before": 0, "captures": "hole", "zero_phonon_line_eV": 3.33, "relaxation_energy_eV": 1.05, "mean_phonon_energy_meV": 82, "huang_rhys_factor": 12.8, "classical_barrier_to_nonradiative_capture_eV": 1.24, "emission_peak_if_radiative_eV": 2.28, "emission_width_at_300_K_eV": 0.72}}, "structure": {"cell": {"a": 3.963, "b": 5.716, "c": 5.749}, "sites": [["Ba", "2a", 0, 0, 0], ["Ti", "2b", 0.5, 0, 0.4844], ["O", "2a", 0, 0, 0.5181], ["O", "4e", 0.5, 0.243, 0.2713]], "relaxed_in": "r²SCAN", "starting_structure": "a measured one from the Crystallography Open Database"}, "ground_state": {"method": "r²SCAN", "program": "our DFT code", "energy_above_hull_meV_per_atom": 0, "magnetic_order": "none"}, "notes_on_the_results": {"notes": ["By its imaginary polar vibration the perfect crystal would distort at 0 K, and these numbers are for the undistorted form.", "VASP then relaxed the perfect cell and three of the defect's structures in HSE06, on the same lattice. The perfect cell's atoms moved by up to 0.03 Å, which gained 0.11 eV, and the defect's structures were given the same moves beforehand. The valence-band top is the perfect cell's highest level, moved by r²SCAN's step from its k-point to the true top. The gap of 3.92 eV is HSE06's by our DFT code on r²SCAN's structure, plus the 0.17 eV by which relaxing widened it at the cell's k-point.", "With r²SCAN, VASP also relaxed the states that are stable or nearly so in a larger supercell, of 130 atoms whose images lie 12.6 Å apart, and corrected them likewise. That changed their energies by +0.02 eV at +1 and −0.09 eV at 0. HSE06 wasn't run in that cell, and its energies at those charges are given the same changes. A still larger cell might move a level by up to as much again, either way.", "As the Fermi level rises through the gap, the defect's charge goes from +1 to 0. (+1/0) lies 3.33 eV above the valence-band top and 0.59 eV below the conduction-band bottom. No negative state was found to be stable in the gap (but no starting structure put a second electron into the first one's distortion).", "Counting from the valence-band top, the study from r²SCAN's energies, in HSE06's gap of 3.75 eV on r²SCAN's structure, has (+1/0) at 3.49 eV. That study's energy at a charge of 0 isn't plain r²SCAN's, whose self-interaction tends to spread a carrier. The trapped electron's energy is taken from its orbital, as calculated in the same structure without that carrier.", "At a charge of +1, it has 1 O at 0.97 Å. At a charge of 0, with one unpaired electron and 80% of the atoms' spin on one Ti, it has 1 O at 0.97 Å.", "The defect's own relaxation in HSE06 gained 0.02 eV at +1, 0.07 eV at 0 and 0.04 eV at −1.", "From H₂ gas at 1000 K and 1 bar, whatever else that would form, H⁺ costs −1.54 eV with the Fermi level at the valence-band top.", "At a charge of 0 the defect can capture a hole from the valence-band top, which frees 3.33 eV. The atoms then move, by 1.5 amu^½ Å in mass-weighted distance, and give 1.05 eV to phonons, so the emission peaks at 2.28 eV. Of that relaxation, 0.35 eV is the correction for the cell's size, mostly for the ions' polarisation beyond it. The motion and its forces are only those within the cell. By the forces that set off that motion, the phonons' mean energy is 82 meV, and so the Huang–Rhys factor is 13. That makes the band 0.69 eV wide at half its height in the cold, and 0.72 eV at 300 K. The two states' parabolas cross 1.2 eV up, which is the classical barrier to capture without light. Any error in HSE06's gap passes into these energies. Stiff modes rule the phonons' mean energy, so the Huang–Rhys factor is a lower bound. In our one test, HSE06 put the emission of C in GaN 0.6 eV too low."]}, "run_times": {"this_property": ["Our DFT code, r²SCAN single point, 2 runs (5 atoms): 5 s (128 k-points) and 9 s (600 k-points) on 4 vCPUs (AMD EPYC).", "Our DFT code, HSE06 single point with band energies (5 atoms, 128 k-points, bands at 1 k-point): 14 s on 16 vCPUs (AMD EPYC).", "Our DFT code, r²SCAN single point with band energies (5 atoms, 250 k-points, bands at 4 k-points): 5 s on 4 vCPUs (AMD EPYC).", "Our DFT code, r²SCAN DFPT Γ-point phonons, permittivity and Born charges with their ground state (5 atoms, 128 k-points, further k-points of its own for the field's response): 18 s on 4 vCPUs (AMD EPYC).", "pydefect, finite-size charge corrections, 28 runs: 2 to 6 s each on 4 vCPUs (AMD EPYC), summing to 84 s.", "Its runs, timed or not, include those on the perfect crystal, and the semilocal search for the defect's structures."]}}